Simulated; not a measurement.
{"formula": "EuB3O6", "space_group": "C2/c", "property": "refractive index and optical absorption", "method": {"name": "r²SCAN by independent particles, moved to HSE06's gap, without excitons, local fields, phonons or spin–orbit coupling", "program": "dft"}, "notes": ["Coordinates of k are in the reciprocal axes of the conventional cell.", "The remaining notes are on the crystal's structure and ground state.", "r²SCAN puts Eu's filled 4f levels too high, which narrows the gap of a compound of divalent Eu or closes it, and its volume can be 5% too small. It also binds trivalent Eu too weakly, by about 0.6 eV for each Eu atom beyond its usual error, in our test against measurement.", "Beside the open 4f shell of trivalent Ce, Eu or Yb, the gap in r²SCAN usually opens at the 4f levels, and was 4 to 8 times too narrow in our tests on five oxides.", "r²SCAN can choose the wrong magnetic order, or give one to a crystal that really has none."], "caution": "Some of these results are doubtful; see the notes after them.", "structure": {"cell": {"a": 9.807, "b": 8.146, "c": 6.275, "beta": 126.86}, "sites": [["Eu", "4e", 0, 0.2147, 0.25], ["B", "4e", 0, 0.7717, 0.25], ["B", "8f", 0.2326, 0.4339, 0.0935], ["O", "8f", 0.1005, 0.323, 0.9946], ["O", "8f", 0.1027, 0.1219, 0.7062], ["O", "8f", 0.2146, 0.4102, 0.5159]], "relaxed_in": "r²SCAN", "starting_structure": "a measured one from the Crystallography Open Database"}, "values": {"refractive_index_at_589_nm": null, "onset_of_direct_absorption_at_1_per_μm_eV": null}, "ground_state": {"method": "r²SCAN", "program": "dft", "energy_above_hull_meV_per_atom": 19, "magnetic_order": "ferromagnetic", "kind_of_order_is_decided_in_this_method": false}, "notes_on_the_results": {"notes": ["The unshifted direct gap is under 0.15 eV. The dipoles grow as one over that gap, and a shift doesn't shrink them, so the absorption near the edge can be far too high. So none of the figures in these notes is given as a value.", "Optical spectrum by independent particles, in the DFT code with r²SCAN, without excitons, local fields, phonons or spin–orbit coupling. Every transition is moved up by 2.79 eV, which makes the least direct gap 2.84 eV, as in HSE06. That is also its band gap, to within 0.02 eV.", "The transition across r²SCAN's least direct gap, at the zone-boundary point k = (0, 1, 0), is forbidden or nearly so: its Kane energy 2|p|²/m is under 0.01 eV. No transition at that point up to 3.0 eV higher has a mean Kane energy of 1 eV.", "Averaged over polarisations, absorption reaches 1 per μm (10⁴ cm⁻¹) at 2.92 eV, which is 0.09 eV above the band gap of 2.84 eV, and 10 per μm at 3.17 eV. At 589 nm (2.10 eV) there is none.", "Some polarisation reaches 1 per μm at 2.91 eV, and at 3.01 eV all of them do, a spread of 0.10 eV. The first polarisation lies at 4° from a and the last perpendicular to the ab plane, 88° apart.", "Up to 10 eV, the mean ε₂ has peaks of 1.4 at 3.3 eV, 0.87 at 4.3 eV and 0.47 at 5.2 eV.", "With the ions held, the mean permittivity is 3.12 in the static limit, for a long-wave index of 1.77 and a birefringence of 0.145. At 589 nm the mean refractive index is 1.82 (1.72 along c, 1.82 along b and 1.92 perpendicular to the bc plane), with a birefringence of 0.197. The mean index rises by 0.0672 from 656 to 486 nm, for an Abbe number of 12.2.", "Sunlight (AM1.5G) offers 2.8 mA/cm² above the band gap of 2.84 eV, of which a film 500 nm thick on a mirror, with no reflection at its front, absorbs 2.4. With only the radiative loss of a perfect absorber with that gap, the film's efficiency would be 5.5%.", "The shift exceeds the gap that it corrects, so the strength of the absorption near the edge is uncertain. In a magnet one shift for all transitions is crude, and those within an ion's own shell, which colour many such crystals, are missing. r²SCAN misplaces the f levels of Eu, so the transitions from or to them are unreliable.", "The remaining notes are on the crystal's structure and ground state.", "Its Eu has a moment of about 6 μB, which marks it as trivalent, or nearly so. The real trivalent ion has no moment in its ground state, since its orbital moment, which is left out here, cancels its spin. r²SCAN also puts its one empty majority-spin 4f level at or just above the Fermi level, which closes any real gap or makes it far too narrow.", "The magnetic order is undecided, since the lowest states are too close to rank with confidence."], "on_the_method": {"known_error": "Our tests don't cover a spectrum that fails its checks."}}, "run_times": {"this_property": ["HSE06 single point with band energies (20 atoms, 36 k-points, bands at 5 k-points, spin-polarised): 54 s on 16 vCPUs (AMD EPYC).", "r²SCAN single point with independent-particle optics, 2 runs (20 atoms, 448 k-points, spin-polarised): 80 s (1 k-point for the optics, 47 empty bands) and 6.7 min (74 empty bands) on 16 vCPUs (AMD EPYC).", "Together these used 2.4 vCPU-hours."]}}